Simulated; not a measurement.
{"formula": "BaCa(CO3)2", "space_group": "P2_1/m", "property": "large polarons", "method": {"name": "r²SCAN, by Fröhlich's model and Feynman's solution of it, from the band masses, the Born charges and the vibrations at Γ", "program": "dft", "known_error": "In our tests on six simple semiconductors and halides, the electrons' coupling lay within 20% of the value that follows from measurements in five (listed by Devreese, arXiv:cond-mat/0004497) and was half of it in CuCl (whose measured phonon we took from memory), and holes, edges of d or f bands and compounds of Pb, Bi or Po weren't tested."}, "notes": ["Masses are in electron masses, at the polar phonons' energy from each band edge, and α is the Fröhlich coupling. The model leaves out short-range forces, which can trap a carrier whatever its α.", "Here k is in the reciprocal vectors of the cell that is given.", "The remaining notes are on the crystal's structure and ground state.", "The gap in r²SCAN is typically 20 to 30% too narrow, by our tests."], "structure": {"cell": {"a": 6.541, "b": 5.249, "c": 8.093, "beta": 106.22}, "sites": [["Ba", "2e", 0.2102, 0.25, 0.3518], ["Ca", "2e", 0.3038, 0.25, 0.8767], ["C", "2e", 0.7478, 0.25, 0.399], ["C", "2e", 0.7531, 0.25, 0.8854], ["O", "2e", 0.6402, 0.25, 0.5086], ["O", "2e", 0.9374, 0.25, 0.8638], ["O", "4f", 0.1923, 0.5382, 0.6538], ["O", "4f", 0.3475, 0.5394, 0.1063]], "relaxed_in": "r²SCAN", "starting_structure": "a calculated one from the Materials Project"}, "values": {"electron_frohlich_coupling": 6.03, "electron_polaron_binding_meV": null, "electron_polaron_mass_m_e": null, "hole_frohlich_coupling": 8.29, "hole_polaron_binding_meV": null, "hole_polaron_mass_m_e": null, "mean_longitudinal_polar_phonon_meV": 46}, "ground_state": {"method": "r²SCAN", "program": "dft", "energy_above_hull_meV_per_atom": 0, "magnetic_order": "none"}, "notes_on_the_results": {"notes": ["ε∞ is 2.73 and ε₀ is 8.38, and 1/ε∞ − 1/ε₀, as a mean over directions, is 0.247. The longitudinal polar modes that screen most lie between 17 and 187 meV. One mean stands for them only roughly.", "Electrons, at the zone-boundary point k = (0.5, 0, −0.5): the conductivity mass is 1.6, and α uses ⟨√m⟩² = 1.7. Summed over the polar modes, α is 6.03, and with a mean phonon of 46 meV the length √(ħ/2mω) is 7.0 Å. The polaron is bound by 308 meV, and its mass is 14. With the band's anisotropy, the coupling adds to the polaron's mass, to first order, as α = 6.84 would in a round band. By direction and band, the masses run from about 1.0 to 5.4 or more, so one mass stands for them only roughly. The polaron's binding and mass count as no value, since so strongly coupled a carrier may well trap itself and hop, which a large polaron's model doesn't describe. Another valley at the zone-boundary point k = (0, 0, 0.5), 0.06 eV further from the gap, is left out.", "Holes, at the zone-boundary point k = (0.5, 0, 0): the conductivity mass is 2.9, and α uses ⟨√m⟩² = 3.1. Summed over the polar modes, α is 8.29, and with a mean phonon of 45 meV the length √(ħ/2mω) is 5.2 Å. The polaron is bound by 457 meV, and its mass is 150. With the band's anisotropy, the coupling adds to the polaron's mass, to first order, as α = 9.80 would in a round band. By direction and band, the masses run from about 1.7 to 15 or more, so one mass stands for them only roughly. The polaron's binding and mass count as no value, since so strongly coupled a carrier may well trap itself and hop, which a large polaron's model doesn't describe. At the zone-boundary point k = (0.5, 0, −0.5) the valence bands are within 0.05 eV of this edge, which a parabola with that conductivity mass wouldn't be, so the holes' values are rough.", "Each band within 0.12 eV of an edge is calculated out to 0.4 Å⁻¹ from it, and interpolated smoothly between the calculated directions. The conductivity mass is from the carriers' mean squared speed in those bands, by Boltzmann's weights. Their kT is set to two fifths of the phonons' energy, so that a parabolic band's current would be carried at that energy.", "For the coupling and the range of masses, a band is taken as a parabola in each direction, which understates α and the polaron's mass where it flattens further out. Where it doesn't reach the phonons' energy, the parabola is fitted where it comes nearest to that, and is rough. In the coupling, a split-off band counts by its Boltzmann factor at 300 K, or is left out if it's over 0.04 eV away and flat in some direction. A polaron's mass is the conductivity mass times the factor that Feynman's whole solution gives for the ellipsoid that best fits its band.", "The remaining notes are on the crystal's structure and ground state.", "The crystal's relaxation began in space group P2_1 with 20 atoms in the primitive cell, and ended within 0.03 Å of the higher symmetry of space group P2_1/m."]}, "run_times": {"this_property": ["r²SCAN DFPT Γ-point phonons, permittivity and Born charges with their ground state (20 atoms, 36 k-points, further k-points of its own for the field's response): 33 s on 16 vCPUs (AMD EPYC).", "r²SCAN single point with band energies, 2 runs (20 atoms, 36 k-points, bands at 105 k-points): 12 s each on 16 vCPUs (AMD EPYC).", "r²SCAN single point with band energies, 3 runs (20 atoms, 36 k-points, bands at 5 k-points): 12 to 13 s each on 4 vCPUs (AMD EPYC), summing to 37 s.", "Together these used 18 vCPU-minutes."]}}